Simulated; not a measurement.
{"formula": "GaAlAs2", "space_group": "P-4m2", "property": "point defect", "of": {"defect": "Ga on Al's site"}, "method": {"name": "HSE06 supercell at one k-point, with the atoms relaxed from where r²SCAN left them after a search in PBEsol, and corrected for its size, with r²SCAN's changes of energy in a larger supercell of 96 atoms", "program": "VASP 6.6.1, with our DFT code for the band gap and the permittivities, and pydefect 0.10.1 for the correction", "known_error": "This sort of defect wasn't checked systematically, but donors' levels deeper than 0.1 eV were 0.3 eV from measured ones on average, and anion vacancies' 0.5 eV; those tests had no larger supercell and no relaxation in the hybrid."}, "notes": ["Charges from +2 to −2 were calculated, in a supercell of 48 atoms whose images lie 10.6 Å apart. There, at one mean-value k-point, away from Γ, VASP relaxed 15 defect structures with PBEsol, and then, with r²SCAN, the best at each charge that the defect held. A relaxation stops, often at its first step in the second functional, once it is predicted to gain under 4 meV more in the first or 8 meV in the second, and that gain is counted. One that runs out of steps may have up to 50 meV left. The size correction (after Kumagai and Oba) uses a static permittivity of 11.7 to 11.8 by axis.", "An electron that might trap itself beside it wasn't sought. Only the nearest neighbours are listed, so longer bonds may be left out.", "The remaining notes are on the crystal's structure and ground state.", "The gap in r²SCAN is typically 20 to 30% too narrow, by our tests."], "caution": "Some of these results are doubtful; see the notes after them.", "values": {"host_band_gap_eV": 1.84, "stable_charges": [0], "transition_levels": []}, "structure": {"cell": {"a": 4.013, "c": 5.668}, "sites": [["Ga", "1a", 0, 0, 0], ["Al", "1c", 0.5, 0.5, 0.5], ["As", "2g", 0, 0.5, 0.2507]], "relaxed_in": "r²SCAN", "starting_structure": "an ordered model of a disordered alloy, made by putting other elements into a structure from the Materials Project or the Crystallography Open Database and relaxing it with the learned potential PET-OMat"}, "ground_state": {"method": "r²SCAN", "program": "our DFT code", "energy_above_hull_meV_per_atom": 4, "magnetic_order": "none"}, "notes_on_the_results": {"notes": ["VASP then relaxed the perfect cell and two of the defect's structures in HSE06, on the same lattice. The perfect cell's atoms hardly moved. The valence-band top is the perfect cell's highest level, moved by r²SCAN's step from its k-point to the true top, and the gap of 1.8 eV is HSE06's by our DFT code.", "With r²SCAN, VASP also relaxed the states that are stable or nearly so in a larger supercell, of 96 atoms whose images lie 13.9 Å apart, and corrected them likewise. That changed their energies by 0.00 eV at 0. HSE06 wasn't run in that cell, and its energies at those charges are given the same changes.", "The defect is neutral at every Fermi level, with no level found in the gap. No positive state was found to be stable in the gap. No negative state was found to be stable in the gap.", "Counting from the valence-band top, the study from r²SCAN's energies, in the same gap, has no level in the gap.", "At a charge of 0, it has 4 As at 2.46 Å, where Al had 4 As at 2.45 Å.", "The defect's own relaxation in HSE06 gained 0.00 eV at 0 and 0.01 eV at −2.", "Another form of this crystal is 1 meV per atom lower, so this one may be unstable to a distortion that this supercell can't hold."]}, "run_times": {"this_property": ["Our DFT code, r²SCAN single point (4 atoms, 96 k-points): 5 s on 4 vCPUs (AMD EPYC).", "Our DFT code, HSE06 single point with band energies (4 atoms, 245 k-points, bands at 2 k-points): 21 s on 16 vCPUs (AMD EPYC).", "Our DFT code, r²SCAN single point with band energies (4 atoms, 245 k-points, bands at 4 k-points): 5 s on 4 vCPUs (AMD EPYC).", "Our DFT code, r²SCAN DFPT Γ-point phonons, permittivity and Born charges with their ground state (4 atoms, 150 k-points, 968-point k-mesh for the density and further k-points of its own for the field's response): 52 s on 4 vCPUs (AMD EPYC).", "pydefect, finite-size charge corrections, 15 runs: 2 to 3 s each on 4 vCPUs (AMD EPYC), summing to 32 s.", "Its runs, timed or not, include those on the perfect crystal, and the semilocal search for the defect's structures."]}}